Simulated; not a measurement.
{"formula": "MnHCO3", "space_group": "P2_1/c", "property": "refractive index and optical absorption", "method": {"name": "r²SCAN+U+rVV10 by independent particles, moved to HSE06's gap, without excitons, local fields, phonons or spin–orbit coupling", "program": "dft", "known_error": "We have no test on magnets, and in our tests on 54 other crystals with direct gaps over 1.2 eV, it missed the refractive index measured below the gap by 3% on average."}, "notes": ["In a magnet one shift for all transitions is crude, and those within an ion's own shell, which colour many such crystals, are missing.", "The onsets share the error of HSE06's gap. In our tests on eight chalcogenides of divalent manganese, HSE06 missed the measured gap by 0.3 eV on average, and was about 1 eV too narrow in the one oxide.", "The remaining notes are on the crystal's structure and ground state.", "In our tests on oxides of divalent Mn or Ni, the gap in r²SCAN with a U was mostly too narrow, by up to 1.8 eV.", "r²SCAN+U+rVV10 can choose the wrong magnetic order, or give one to a crystal that really has none."], "values": {"refractive_index_at_long_wavelengths": 1.71, "electronic_permittivity": 2.92, "refractive_index_at_589_nm": 1.74, "refractive_index_at_589_nm_by_polarisation": {"at 11° from a": 1.65, "along b": 1.73, "at 40° from c": 1.83}, "birefringence_at_long_wavelengths": 0.172, "birefringence_at_589_nm": 0.183, "abbe_number": 35, "onset_of_direct_absorption_at_1_per_μm_eV": 3.28, "onset_above_band_gap_eV": 0.12, "onset_of_direct_absorption_at_10_per_μm_eV": 5.88, "direct_absorption_at_589_nm_per_μm": 0, "efficiency_of_an_ideal_solar_cell_0.5_μm_thick_by_direct_absorption_percent": 1.8}, "structure": {"cell": {"a": 10.723, "b": 5.689, "c": 13.759, "beta": 119.48}, "sites": [["Mn", "4e", 0.039, 0.228, 0.2018], ["Mn", "4e", 0.2881, 0.7402, 0.3003], ["Mn", "4e", 0.3721, 0.221, 0.7046], ["H", "4e", 0.1306, 0.5255, 0.112], ["H", "4e", 0.1839, 0.4931, 0.8908], ["H", "4e", 0.4757, 0.0011, 0.1149], ["C", "4e", 0.1604, 0.576, 0.5423], ["C", "4e", 0.1841, 0.1087, 0.9705], ["C", "4e", 0.4948, 0.5984, 0.037], ["O", "4e", 0.0739, 0.7382, 0.4927], ["O", "4e", 0.1213, 0.0671, 0.8674], ["O", "4e", 0.1333, 0.5573, 0.8156], ["O", "4e", 0.1806, 0.0422, 0.6866], ["O", "4e", 0.2302, 0.5443, 0.6467], ["O", "4e", 0.2614, 0.2167, 0.5177], ["O", "4e", 0.412, 0.7328, 0.4901], ["O", "4e", 0.4277, 0.0703, 0.3591], ["O", "4e", 0.4739, 0.5694, 0.3107]], "relaxed_in": "r²SCAN+U+rVV10 (U = 1.7 eV on Mn)", "starting_structure": "a measured one from the Crystallography Open Database"}, "ground_state": {"method": "r²SCAN+U+rVV10", "program": "dft", "energy_above_hull_meV_per_atom": 72, "magnetic_order": "antiferromagnetic"}, "notes_on_the_results": {"notes": ["Every transition is moved up by 1.19 eV, which makes the least direct gap 3.16 eV, as in HSE06. That is also its band gap.", "The transition across r²SCAN+U+rVV10's least direct gap is forbidden or nearly so: its Kane energy 2|p|²/m is under 0.01 eV. No transition at that point up to 3.0 eV higher has a mean Kane energy of 1 eV.", "Some polarisation reaches 1 per μm at 3.24 eV, and at 3.59 eV all of them do, a spread of 0.35 eV. The first polarisation lies along c and the last at 52° from a, 68° apart. In between, the strongest absorption falls back to 0.55 per μm, at 3.46 eV.", "Up to 10 eV, the mean ε₂, smoothed by 0.1 eV, has peaks of 0.19 at 3.7 eV, 1.7 at 6.6 eV and 3.2 at 9.3 eV.", "Sunlight (AM1.5G) offers 1.2 mA/cm² above the band gap of 3.16 eV, of which a film 500 nm thick on a mirror, with no reflection at its front, absorbs 0.7. With only the radiative loss of a perfect absorber with that gap, a film's efficiency would be 1.8%."]}, "run_times": {"this_property": ["HSE06 single point (144 atoms, 4 k-points, spin-polarised): 1.8 min on 32 vCPUs (Intel Xeon).", "r²SCAN+U+rVV10 single point with independent-particle optics (144 atoms, 30 k-points, 926 bands, k·p interpolation between the k-points, spin-polarised): 15 min on 16 vCPUs (Intel Xeon).", "r²SCAN+U+rVV10 single point with independent-particle optics (144 atoms, 30 k-points, 1 k-point for the optics, 306 empty bands, spin-polarised): 4.9 min on 32 vCPUs (Intel Xeon).", "Together these used 7.7 vCPU-hours."]}}